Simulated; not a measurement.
{"formula": "MgZrRhIr", "space_group": "F-43m", "property": "plasma frequency and Fermi velocity", "method": {"name": "r²SCAN", "program": "The DFT code and BoltzTraP2 26.3.1", "known_error": "In our tests on 28 metals, its plasma frequencies missed the measured ones by 13% in the median and were mostly too high, most of all in the magnets Fe and FeSn, at 1.7 and 2.6 times the measured."}, "notes": ["BoltzTraP2 interpolated the bands from 1661 irreducible k-points. The sums over the Fermi surface are at 300 K, without spin–orbit coupling. The plasma frequency is Drude's, unscreened. All electrons are taken to have one mean free path λ, which isn't calculated. Correlations that make electrons heavier are left out."], "structure": {"cell": {"a": 6.377}, "sites": [["Mg", "4a", 0, 0, 0], ["Zr", "4b", 0.5, 0.5, 0.5], ["Rh", "4c", 0.25, 0.25, 0.25], ["Ir", "4d", 0.75, 0.75, 0.75]], "relaxed_in": "r²SCAN", "starting_structure": "a calculated one from the Open Quantum Materials Database"}, "values": {"plasma_frequency_eV": 2.61, "rms_fermi_velocity_1e5_m_per_s": 5.06, "resistivity_times_mean_free_path_1e-16_ohm_m2": 39.4}, "ground_state": {"method": "r²SCAN", "program": "dft", "energy_above_hull_meV_per_atom": 0, "magnetic_order": "none"}, "notes_on_the_results": {"notes": ["On their own k-mesh, these sums have 0.16 states per eV and atom at the Fermi level."]}, "run_times": {"this_property": ["r²SCAN single point with band energies, 8 runs (4 atoms, 9×9×9 k-mesh): from 9 s (bands at 47 k-points) to 22 s (bands at 680 k-points) on 4 vCPUs (AMD EPYC), summing to 1.9 min.", "r²SCAN single point with band energies (4 atoms, 9×9×9 k-mesh, bands at 1,661 k-points): 14 s on 16 vCPUs (AMD EPYC).", "BoltzTraP2, band interpolation and Boltzmann transport, 5 runs (4 atoms, 5 bands): from 9 s (47 irreducible k-points) to 40 s (1,661 irreducible k-points) on 4 vCPUs (Intel Xeon), summing to 85 s.", "Together these used 17 vCPU-minutes."]}}